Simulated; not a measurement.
{"formula": "C9H15NO7S", "space_group": "P1", "property": "orbital make-up of the electronic states", "method": {"name": "r²SCAN+rVV10, with Löwdin's projections of the states", "program": "our DFT code", "known_error": "In our tests on 61 crystals, our DFT code and VASP agreed within 0.05 eV on a centre and 1 point on a share nine times in ten, but another choice of orbitals often changes a share by 10 to 60% of itself, and typically moves a centre by 0.1 eV, or by 0.3 for an early metal's d and 0.7 for a metal's p."}, "notes": ["Our DFT code projects the states on free atoms' orbitals, made orthogonal by Löwdin's method, and our own script averages over energy, so counts and shares are approximate.", "A shell's centre is the mean energy of the middle 80% of its filled states, over all its element's atoms, and its marks are the means around their 10% and 90% points. Its count includes its share of the bonds, so a formally empty shell has one too.", "What a shell has below the lowest energy that is counted, as in the 2s bands of N, O and F, is left out, so its count can be short.", "Energies are from the valence-band top, and states are counted down to −12 eV. A shell may have gaps between its marks, so its centre is a mean and needn't be a level. Weight in a distant band can pull a mark far out, and the centre too.", "The shares of the highest filled and the lowest empty state are means over any states that are degenerate with them. Those within 0.3 eV can differ, since a flatter band nearby can outweigh that state.", "The remaining notes are on the crystal's structure and ground state.", "In a crystal of molecules, the gap in r²SCAN+rVV10 was typically 35 to 45% narrower than by G₀W₀ in our tests."], "caution": "Some of these results are doubtful; see the notes after them.", "values": {"filled_shells": {"C 2p": {"electrons_per_atom": 2.6, "centre_eV": -5.12, "lower_mark_eV": -9.1, "upper_mark_eV": -2.0}, "H 1s": {"electrons_per_atom": 0.6, "centre_eV": -5.18, "lower_mark_eV": -9.4, "upper_mark_eV": -2.1}, "O 2p": {"electrons_per_atom": 4.6, "centre_eV": -3.8, "lower_mark_eV": -8.3, "upper_mark_eV": -0.9}, "N 2p": {"electrons_per_atom": 4.3, "centre_eV": -5.14, "lower_mark_eV": -9.3, "upper_mark_eV": -1.6}, "S 3p": {"electrons_per_atom": 1.3, "centre_eV": -7.26, "lower_mark_eV": -9.4, "upper_mark_eV": -3.9}}, "shares_within_0.3_eV_of_the_valence_band_top_percent": {"O 2p": 64, "C 2p": 22, "H 1s": 9, "the rest": 4}, "shares_within_0.3_eV_of_the_conduction_band_bottom_percent": {"H 1s": 32, "C 2p": 17, "O 2p": 7, "S 3p": 2, "N 2p": 1, "the rest": 41}, "shares_of_the_highest_filled_state_percent": {"O 2p": 65, "C 2p": 22, "H 1s": 10, "the rest": 4}, "shares_of_the_lowest_empty_state_percent": {"H 1s": 36, "C 2p": 15, "O 2p": 6, "S 3p": 1, "N 2p": 1, "the rest": 41}}, "structure": {"cell": {"a": 5.954, "b": 6.548, "c": 7.263, "alpha": 80.19, "beta": 84.43, "gamma": 88.48}, "sites": [["C", "1a", 0, 0, 0], ["C", "1a", 0.0205, 0.7904, 0.9345], ["C", "1a", 0.1571, 0.4956, 0.654], ["C", "1a", 0.6021, 0.759, 0.0383], ["C", "1a", 0.6301, 0.0814, 0.8544], ["C", "1a", 0.7543, 0.067, 0.031], ["C", "1a", 0.7929, 0.6551, 0.5412], ["C", "1a", 0.8261, 0.6428, 0.0084], ["C", "1a", 0.9462, 0.6203, 0.6968], ["H", "1a", 0.0973, 0.1169, 0.9011], ["H", "1a", 0.1112, 0.3402, 0.6378], ["H", "1a", 0.1805, 0.7178, 0.9717], ["H", "1a", 0.2273, 0.9605, 0.5456], ["H", "1a", 0.2475, 0.5677, 0.5217], ["H", "1a", 0.2683, 0.4859, 0.7662], ["H", "1a", 0.4528, -0.0098, 0.3737], ["H", "1a", 0.467, 0.6532, 0.1033], ["H", "1a", 0.4931, 0.195, 0.8557], ["H", "1a", 0.6456, 0.7436, 0.5844], ["H", "1a", 0.7401, 0.1158, 0.7241], ["H", "1a", 0.7361, 0.2063, 0.0933], ["H", "1a", 0.7407, 0.5057, 0.5134], ["H", "1a", 0.858, 0.5443, 0.1411], ["H", "1a", 0.8803, 0.7392, 0.4135], ["O", "1a", 0.009, 0.8178, 0.7367], ["O", "1a", 0.1043, 0.9619, 0.176], ["O", "1a", 0.2636, 0.309, 0.1428], ["O", "1a", 0.535, 0.878, 0.8712], ["O", "1a", 0.6362, 0.9034, 0.1576], ["O", "1a", 0.8236, 0.5181, 0.8671], ["O", "1a", 0.9366, 0.2079, 0.3748], ["N", "1a", 0.31, 0.0526, 0.4325], ["S", "1a", 0.146, 0.1539, 0.279]], "relaxed_in": "r²SCAN+rVV10", "starting_structure": "a measured one from the Crystallography Open Database"}, "ground_state": {"method": "r²SCAN+rVV10", "program": "our DFT code", "energy_above_hull_meV_per_atom": 252, "magnetic_order": "none"}, "notes_on_the_results": {"notes": ["The rest of the states lies in shells that aren't named, such as most elements' outer s, or in no orbital, as between the atoms. At the conduction-band bottom it is so large that the named shells are a poor description."]}, "run_times": {"this_property": ["Our DFT code, r²SCAN+rVV10 single point with density of states (33 atoms, 80 k-points, 720-point k-mesh for the density of states): 86 s on 16 vCPUs (AMD EPYC)."]}}